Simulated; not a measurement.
{"formula": "LaIr2Si4", "space_group": "Pnma", "property": "Mössbauer parameters", "of": {"nucleus": "193Ir"}, "method": {"name": "r²SCAN", "program": "dft", "known_error": "These runs use's own PAW data, which differ from the ground state's."}, "notes": ["Spin–orbit coupling is left out, which can move the gradients at and beside Ir. In our tests it moved some heavy elements' by next to nothing, and Bi's in Bi₂Se₃ by over half."], "caution": "Some of these results are doubtful; see the notes after them.", "values": {"sites": {"Ir1": {"isomer_shift_mm_per_s": 0.49, "quadrupole_splitting_mm_per_s": 1.46, "Vzz_1e21_V_per_m2": 9.01, "asymmetry": 0.54, "Vzz_axis": "at 23° to its shortest bond (to Si)"}, "Ir2": {"isomer_shift_mm_per_s": 0.62, "quadrupole_splitting_mm_per_s": -1.49, "Vzz_1e21_V_per_m2": -9.18, "asymmetry": 0.57, "Vzz_axis": "along b"}}, "mean_isomer_shift_mm_per_s": 0.55}, "structure": {"cell": {"a": 16.976, "b": 4.205, "c": 6.492}, "sites": [["La", "4c", 0.1409, 0.25, 0.0116], ["Ir", "4c", 0.21, 0.25, 0.4929], ["Ir", "4c", 0.4674, 0.25, 0.2442], ["Si", "4c", 0.0649, 0.25, 0.5362], ["Si", "4c", 0.3034, 0.25, 0.7909], ["Si", "4c", 0.3205, 0.25, 0.1866], ["Si", "4c", 0.4707, 0.25, 0.6401]], "relaxed_in": "r²SCAN", "starting_structure": "a calculated one from the Alexandria database"}, "ground_state": {"method": "r²SCAN", "program": "dft", "energy_above_hull_meV_per_atom": 105, "magnetic_order": "none"}, "notes_on_the_results": {"notes": ["The parameters are for atoms at rest. Velocities are for the γ ray of 73 keV. The splitting has the sign of eQVzz, for the ground level's tabulated quadrupole moment Q of +751 mb (Stone, IAEA, INDC(NDS)-0833, 2021). A site's number counts its element's sites in the structure's order.", "At Ir1, a coarser mesh of k-points changes the quadrupole splitting by 0.11 mm/s.", "By Löwdin's projections in the DFT code, Ir1's d orbitals hold 8.05 electrons, and dxy + dx²−y² − (dxz + dyz)/2 − dz² is −0.04, with z along the axis of Vzz; Ir2's d orbitals hold 8.05 electrons, and dxy + dx²−y² − (dxz + dyz)/2 − dz² is +0.03, with z along the axis of Vzz. These counts move charge from anions to cations, so they compare only between sites with like neighbours, and to about 0.03 electron. A positive imbalance makes Vzz more positive, but uneven p orbitals, which aren't counted, often outweigh it.", "The isomer shift is against Ir metal, from the density at the nucleus by a straight line that is fitted to the measured shifts of 7 sites. So few sites make the known error itself unsure, and five of them are complex ions, which we calculated in salts of our own choice."]}, "run_times": {"this_property": ["r²SCAN single point with electric field gradients (28 atoms, 216 k-points): 3.3 min on 4 vCPUs (Intel Xeon).", "r²SCAN single point with electric field gradients on a coarser k-mesh as a check (28 atoms, 120 k-points): 54 s on 4 vCPUs (Intel Xeon).", "r²SCAN single point (28 atoms, 192 k-points): 53 s on 16 vCPUs (Intel Xeon).", "Together these used 31 vCPU-minutes."]}}